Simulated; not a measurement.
{"formula": "Sb2Te2Se", "space_group": "R3m", "property": "electronic permittivity and Born charges", "method": {"name": "HSE06 perturbation theory, with the ions held, on the structure from r²SCAN+rVV10", "program": "dft", "known_error": "In our tests of HSE06 on 19 crystals without moments, the electronic permittivity was typically 2% from the measured one, and at worst 35% too low."}, "notes": ["The indices and the reflectance, at normal incidence, hold well below the gap and above the vibrations, and the polarisability is by Clausius and Mossotti's relation. A single permittivity is a mean over directions, and the single index and the reflectance follow from the mean electronic permittivity. The principal indices are listed lowest first, and the birefringence is their spread.", "Tensors have x along a and y in the plane of a and b, and a Born tensor is that of the atom at its site's listed position, with a row for each direction of the field. An element's sites are numbered in the structure's order.", "The structure's stability wasn't tested in HSE06.", "The remaining notes are on the crystal's structure and ground state.", "The ground state's two gaps alone don't show whether spin–orbit coupling has inverted the bands.", "Without spin–orbit coupling, a narrow gap in r²SCAN+rVV10 of a compound of Sb, Te, Hg or Tl can be too wide as well as too narrow.", "With spin–orbit coupling a gap in r²SCAN+rVV10 is usually too narrow, unless the bands are inverted, so it needn't be nearer the real one than the gap without."], "caution": "Some of these results are doubtful; see the notes after them.", "values": {"electronic_permittivity": 29.4, "refractive_index": 5.42, "principal_refractive_indices": [4.386, 5.876, 5.876], "birefringence": 1.489, "reflectance_below_the_gap": 0.474, "electronic_polarisability_Å3_per_formula_unit": 33.2, "electronic_permittivity_tensor": [[34.5, 0, 0], [0, 34.5, 0], [0, 0, 19.2]], "born_charges_e": [{"site": "Sb1", "mean": 6.2, "tensor": [[7.77, 0, 0], [0, 7.77, 0], [0, 0, 3.07]]}, {"site": "Sb2", "mean": 7.63, "tensor": [[9.97, 0, 0], [0, 9.97, 0], [0, 0, 2.96]]}, {"site": "Te1", "mean": -3.15, "tensor": [[-4.56, 0, 0], [0, -4.56, 0], [0, 0, -0.31]]}, {"site": "Te2", "mean": -5.3, "tensor": [[-5.95, 0, 0], [0, -5.95, 0], [0, 0, -4.0]]}, {"site": "Se", "mean": -5.39, "tensor": [[-7.22, 0, 0], [0, -7.22, 0], [0, 0, -1.72]]}]}, "structure": {"cell": {"a": 4.202, "c": 30.187}, "sites": [["Sb", "3a", 0, 0, 0], ["Sb", "3a", 0, 0, 0.1995], ["Te", "3a", 0, 0, 0.3906], ["Te", "3a", 0, 0, 0.5986], ["Se", "3a", 0, 0, 0.8178]], "relaxed_in": "r²SCAN+rVV10", "starting_structure": "a calculated one from the Alexandria database"}, "ground_state": {"method": "r²SCAN+rVV10", "program": "dft", "energy_above_hull_meV_per_atom": 30, "magnetic_order": "none"}, "notes_on_the_results": {"notes": ["The field's first k-mesh was too coarse, so HSE06's response is from a finer one.", "Where the gap without exact exchange is narrow or closed, as it is here, HSE06's electronic permittivity can be far off.", "Spin–orbit coupling more than halves the gap in r²SCAN+rVV10, so these values, which leave it out, may be far off.", "The remaining notes are on the crystal's structure and ground state.", "The crystal lies 30 meV per atom above another structure of this formula, a measured one (COD 9007591) in space group R-3m."]}, "run_times": {"this_property": ["HSE06 single point (5 atoms, 50 k-points): 22 s on 16 vCPUs (AMD EPYC).", "HSE06 DFPT permittivity and Born charges with their ground state (5 atoms, 50 k-points): 9.6 min on 16 vCPUs (AMD EPYC).", "HSE06 DFPT permittivity and Born charges with their ground state (5 atoms, 256 k-points, 1,536-point k-mesh for the field's response in a reduced basis, 7,840-point k-mesh for the sum of the electric susceptibility, 3×3×3 k-mesh for the exact exchange in that response): 23 min on 32 vCPUs (AMD EPYC).", "Together these used 15 vCPU-hours."]}}